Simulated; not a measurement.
{"formula": "Ti3SiN4", "space_group": "Pm-3m", "property": "dilute substitutional solute", "of": {"solute": "Au"}, "method": {"name": "r²SCAN supercell, relaxed in a fixed cell and corrected for its strain", "program": "dft", "known_error": "In pure non-magnetic metals, plain r²SCAN missed 22 measured heats of solution by 0.13 eV on average and up to 0.5, 32 changes of volume by 0.6 Å³ and up to 3.8, with transition metals' the worst, and 18 bindings with a vacancy by 0.07 eV and up to 0.2, and all three heats at saturation were 0.3 to 0.7 eV too high; no compound was checked; no magnet was checked in this functional."}, "notes": ["One atom of Au took the place of one of Si or Ti or N in an antiferromagnetic supercell of 96 atoms that repeats every 10.4 Å, and the atoms were relaxed in the fixed cell. Each of three unlike sites was calculated.", "No site between the atoms was calculated. Each relaxation kept its starting symmetry, so a lower form with less would have been missed. Zero-point motion and the entropy of vibrations are left out.", "An element's sites are numbered in the order in which the structure lists them."], "caution": "The crystal's structure or ground state is in some doubt; see the notes after the results.", "structure": {"cell": {"a": 4.228}, "sites": [["Ti", "3c", 0, 0.5, 0.5], ["Si", "1a", 0, 0, 0], ["N", "1b", 0.5, 0.5, 0.5], ["N", "3d", 0.5, 0, 0]], "relaxed_in": "r²SCAN", "starting_structure": "an ordered model of a disordered alloy, made by putting other elements into a structure from the Materials Project or the Crystallography Open Database and relaxing it with the learned potential PET-OMat"}, "values": {"heat_of_solution_from_its_element_eV": null, "heat_of_solution_at_saturation_eV": null, "change_of_volume_Å3_per_solute_atom": null}, "ground_state": {"method": "r²SCAN", "program": "dft", "energy_above_hull_meV_per_atom": 467, "magnetic_order": "antiferromagnetic", "kind_of_order_is_decided_in_this_method": false}, "notes_on_the_results": {"notes": ["With the Au on N2, which might be the cheapest site, the cell gave no energy. The calculation didn't finish. With the Au on Si, a check fails. The crystal itself has a lower form, into which the defect lets it relax. With the atom put back, the supercell of 96 atoms relaxes to 99 meV per atom under the crystal, or 9.52 eV in all. There N has moved furthest, by 0.55 Å, and to within 0.1 Å the space group is C2/m. So the numbers below are only as calculated, and none counts as a value.", "Its heat of solution on Si is −4.36 eV, counted from fcc Au (space group Fm-3m), so dissolving it gives off heat. That is for the growth of the host that favours the solute most, with a chemical potential, counted from the element at 0 K, of 0.00 eV for Si, in equilibrium with solid Si₃N₄ from the Materials Project and solid TiN from the Materials Project. It would be 5.43 eV on Ti and 5.67 eV on N1, in the growth that favours each. At saturation the heat on Si is −4.34 eV, with chemical potentials, counted from the elements at 0 K, of −0.02 eV for Au and 0.00 eV for Si, in equilibrium with solid Si₃N₄ from the Materials Project, solid TiN from the Materials Project and solid Au₄Si from OQMD. That heat depends on how stable solid Au₄Si really is, for which only a predicted structure was used. With little or no cost even then, it may dissolve far beyond the dilute limit, or form a compound that isn't listed. The host lies 467 meV per atom above its competing phases, which set the chemical potentials. Its own atoms' are on average that much higher, and one element's may be several times that, which would shift the heats.", "Relaxing moves the nearest atoms: 6 N by 0.57 Å outwards on average. By the cell's stress and the host's bulk modulus, each atom of Au would shrink the crystal by 2.0 Å³, or 21% of a mean atom's volume. The Au itself has next to no moment. The cell has a net moment of 0.80 μB.", "With the Au on Ti, a check fails. The crystal itself has a lower form, into which the defect lets it relax. With the atom put back, the supercell of 96 atoms relaxes to 165 meV per atom under the crystal, or 15.84 eV in all. There N has moved furthest, by 0.70 Å, and to within 0.1 Å the space group is P-1. With the Au on N1, a check fails. Of the 39 atoms over 5.2 Å away, it moves 4 by more than the 0.5 Å that is allowed. The largest such move is N's 0.55 Å, so the supercell may be too small for it, or the crystal unstable. The crystal itself has a lower form, into which the defect lets it relax. With the atom put back, the supercell of 96 atoms relaxes to 107 meV per atom under the crystal, or 10.25 eV in all. There N has moved furthest, by 0.56 Å, and to within 0.1 Å the space group is C2/m. That bears on no value, but does on any figure above for that site or pair.", "The remaining notes are on the crystal's structure and ground state.", "The magnetic order is undecided, since the lowest states are too close to rank with confidence. Only some starts reach its moments, and DFT often gives such a metal moments that the real one lacks, so this one's may not be real."]}, "run_times": {"this_property": ["Choice of a supercell: 2 s on 16 vCPUs (AMD EPYC).", "r²SCAN single point, 10 runs: from 25 s (16 atoms, 1,080 k-points, spin-polarised) to 14 min (96 atoms, 180 k-points, spin-polarised) on 16 vCPUs (AMD EPYC), summing to 40 min.", "r²SCAN relaxation in a fixed cell, 11 runs (96 atoms, 3×3×3 k-mesh, spin-polarised): from 3.9 min (9 steps) to 19 min (23 steps) on 16 vCPUs (AMD EPYC), summing to 1.7 h.", "r²SCAN relaxation in a fixed cell, unfinished (96 atoms, 3×3×3 k-mesh, spin-polarised): 5.0 h on 16 vCPUs (AMD EPYC).", "Together these used 118 vCPU-hours.", "Its runs, timed or not, include those on the perfect crystal, but not any shared ones behind its elements' energies and its competing phases."]}}